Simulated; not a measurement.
{"formula": "Na2PrErTe4", "space_group": "P2/m", "property": "relaxed structure and formation energy", "method": {"name": "r²SCAN+rVV10", "program": "our DFT code"}, "notes": ["A learned potential took the relaxation's first steps, and DFT finished it. No distortion of lower symmetry was looked for, except any that an order of spins or orbitals brings, so the crystal may be unstable against one.", "The values with spin–orbit coupling rest on a further run, with no atom moved. All the others leave it out. In our tests on six compounds, our DFT code and VASP differed by 0.01 eV per atom on average in the coupling's effect on the formation energy.", "The hull is built from a list of measured and predicted phases of these elements, in the same method. Most of those were relaxed by a learned potential and then loosely by DFT, which in a few left the potential's cell as it was.", "A label such as Na1 counts that element's sites, in the structure's order.", "The formation energy is relative to bcc Na, double hcp Pr, hcp Er (taken without spin, though weak 5d moments would lower that metal by about 20 meV per atom in r²SCAN with 4f frozen) and trigonal Te.", "Our list of phases has no other structure of this formula, so none was compared.", "Pr and Er are calculated as trivalent, with their 4f electrons held in the core, so those moments and levels are left out. Their PAW files are pslibrary's, regenerated with an added f projector that was set by agreement with VASP.", "Holding 4f in the core leaves false steps in formation energy from one lanthanide to the next. The energy above the hull mostly cancels these steps. A frozen 4f shell overstates the lanthanides' contraction. In our r²SCAN tests against measured cells, insulators' volumes were typically 2% too large with Pr or Nd and 1 to 2% too small with Dy to Tm, against 0.5% too large with Y, La or Lu.", "The gap in r²SCAN+rVV10 is typically 20 to 30% too narrow, by our tests.", "With spin–orbit coupling a gap in r²SCAN+rVV10 is usually too narrow, so it needn't be nearer the real one than the gap without.", "Its values with spin–orbit coupling are our DFT code's without it, plus the changes that VASP finds in r²SCAN, since our DFT code can't add it with our PAW files that hold 4f electrons in the core."], "values": {"formation_energy_eV_per_atom": -1.557, "energy_above_hull_meV_per_atom": 7, "band_gap_eV": 1.38, "gap_is_direct": true, "least_direct_gap_eV": 1.38, "density_g_per_cm3": 5.62, "volume_Å3_per_atom": 31.93, "magnetic_order_without_4f_moments": "none", "formation_energy_with_spin_orbit_eV_per_atom": -1.543, "band_gap_with_spin_orbit_eV": 1.09, "least_direct_gap_with_spin_orbit_eV": 1.09, "dimensions_of_bonding": 3, "is_polar": false, "nearest_neighbours_Å": {"Er–Te": 3.07, "Na–Te": 3.17, "Pr–Te": 3.17}, "neighbours": {"Na1": "6 Te at 3.27 Å [NaTe₆ octahedron, angles 86 to 94°]", "Na2": "6 Te (2 at 3.17 and 4 at 3.18 Å) [NaTe₆ octahedron, angles 86 to 94°]", "Pr": "6 Te (4 at 3.17 and 2 at 3.18 Å) [PrTe₆ octahedron]", "Er": "6 Te (2 at 3.07 and 4 at 3.08 Å) [ErTe₆ octahedron]", "Te1": "1 Er at 3.07 Å, 2 Pr at 3.17 Å and 3 Na (2 at 3.18 and 1 at 3.27 Å)", "Te2": "2 Er at 3.08 Å, 3 Na (1 at 3.17 and 2 at 3.27 Å) and 1 Pr at 3.18 Å"}, "lowest_mixture_of_other_formulas": [{"formula": "NaErTe2", "space_group": "R-3m", "share_of_atoms": 0.5, "formation_energy_eV_per_atom": -1.552, "structure_is_by_analogy": true}, {"formula": "NaPrTe2", "space_group": "Fd-3m", "share_of_atoms": 0.5, "formation_energy_eV_per_atom": -1.577, "structure_is_from": "the Materials Project"}], "energy_above_that_mixture_meV_per_atom": 7}, "structure": {"cell": {"a": 7.718, "b": 4.453, "c": 7.864, "beta": 109.06}, "sites": [["Na", "1a", 0, 0, 0], ["Na", "1e", 0.5, 0.5, 0], ["Pr", "1f", 0, 0.5, 0.5], ["Er", "1g", 0.5, 0, 0.5], ["Te", "2m", 0.2577, 0, 0.7417], ["Te", "2n", 0.2649, 0.5, 0.2643]], "relaxed_in": "r²SCAN+rVV10", "before_relaxation": {"source": "a calculated one from the Alexandria database", "space_group": "P2/m", "cell": {"a": 7.778, "b": 4.489, "c": 8.008, "beta": 108.87}, "sites": [["Na", "1a", 0, 0, 0], ["Na", "1e", 0.5, 0.5, 0], ["Pr", "1f", 0, 0.5, 0.5], ["Er", "1g", 0.5, 0, 0.5], ["Te", "2m", 0.2559, 0, 0.7379], ["Te", "2n", 0.2656, 0.5, 0.2676]]}}, "notes_on_the_results": {"notes": ["Through its 6 Te, Na1 shares edges with 6 Na, 4 Pr and 2 Er, and corners with 6 Er. Through its 6 Te, Na2 shares edges with 6 Na, 2 Pr and 4 Er, and corners with 6 Pr. Through its 6 Te, Pr shares edges with 6 Na, 2 Pr and 4 Er, and corners with 6 Na. Through its 6 Te, Er shares edges with 6 Na, 4 Pr and 2 Er, and corners with 6 Na.", "No moments survive from a start with parallel spins.", "The band gap is direct, at Γ.", "In VASP's r²SCAN, the gap with spin–orbit coupling is 1.12 eV, against 1.41 eV without it. Its band edges weren't searched for again with spin–orbit coupling, so its gap with that may be too wide."], "on_the_method": {"known_error": "On compounds with a large volume per atom in our tests, it missed measured formation enthalpies by 0.06 eV per atom and volumes by 1.7% on average. Its competing phases and elements may have used any of our builds. Put on one zero, their energies agreed within 0.13 meV per atom in nine of ten, but about one magnetic run in fifty ended in another state."}}, "run_times": {"relaxation_and_ground_state": ["The learned potential PET-OMat, first guess at the structure, which DFT may not use (8 atoms): 7 s on 4 vCPUs (AMD EPYC).", "Our DFT code, r²SCAN+rVV10 single point, 2 runs (8 atoms): 14 s (36 k-points, spin-polarised) and 33 s (144 k-points) on 4 vCPUs (Intel Xeon).", "Our DFT code, r²SCAN+rVV10 relaxation (8 atoms, 36 k-points, 6 steps): 39 s on 4 vCPUs (Intel Xeon).", "Our DFT code, r²SCAN+rVV10 single point with band energies (8 atoms, 36 k-points, bands at 94 k-points): 9 s on 16 vCPUs (Intel Xeon).", "Our DFT code, r²SCAN+rVV10 single point with band energies (8 atoms, 36 k-points, bands at 25 k-points): 21 s on 4 vCPUs (Intel Xeon)."]}}